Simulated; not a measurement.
{"film": "hydrogenated amorphous silicon carbonitride (SiCN:H) with 21% H", "guest": "Ru", "method": "Plane-wave PAW DFT in our DFT code, at Γ, in fixed periodic cells with one added atom of the guest. Many starts were proposed by a learned potential, and r²SCAN found every structure here, with a cutoff of 330 eV, coarse grids and a held total spin. Energies are single points at those structures, with a free spin and the program's search for lower electronic states, in r²SCAN, r²SCAN+rVV10 and PBEsol at 570 eV, and in HSE06 and DD-PBE0 at 510 eV. (The cutoffs are smooth, and the program's warnings quote their upper ends, 10% higher.) Another method may prefer another site, spin or path than r²SCAN's. DD-PBE0 is PBE0 with 1/ε∞ of exact exchange, here 0.23. A full shell with a wide gap was tested for a magnetic state only in r²SCAN. There is no spin–orbit coupling, and no thermal or zero-point term. A cell's highest filled and lowest empty Kohn–Sham levels are given where they lie at the guest, shifted for its images, which can put them outside the gap.", "cells": "The film is modelled by 5 periodic cells, with no surface, which were chosen from 12 for a low energy and a wide gap. Each was built from chosen groups, with no dangling bond, by Wooten, Winer and Weaire's bond switching on our own rough springs, at a chosen 2.35 g/cm³, so its chemistry is assumed, and a deposited film has more defects. The learned potential PET-MAD-S 1.6 then relaxed each, with or without a brief anneal, and kept whichever of 60 or more local disturbances lowered it, and r²SCAN+rVV10 relaxed it to zero stress. This record uses 2 of them. Once relaxed, the first has one twofold N.", "check_against_measurements": "We found no measured energy of solution or charge level to check these against. Ten ions' bonds in silica, two silicate glasses and As₂Se₃ were a mean of 3.7% from those in X-ray absorption, and mostly too long, which missed our mark of 3%. The measured ions have compensating charges nearby, which these lack, and six are in a glass of another composition.", "known_errors": "Cells scatter by a median 0.14 eV, and in 10 trials another seed's first search moved the stablest energy by a mean of 0.15 eV (each about 6% of a typical one), and at worst by 0.65 eV. In cells four times as large, 9 energies at charge +1 moved by a mean of 0.02 eV (about 1%), 16 at +2 by 0.10 eV (2%), and 10 at higher charges by 0.25 eV (5%), and at worst by 0.53 eV. About a tenth of charged sites have a potential that is centred away from the guest, and can be further off. VASP's r²SCAN, at the same structures, differed from 21 energies of solution by a mean of 0.04 eV (1.5%). A search twice as hard found a site over 0.1 eV lower for 16 of 81 charges, and ended that much higher for 3. Real films have rarer and deeper sites, and other defects, than a few small cells do, and their density may differ.", "film_alone": {"atoms_in_a_cell": {"Si": 46, "N": 32, "C": 26, "H": 28}, "density_g_per_cm3": 2.51, "r²SCAN_permittivity_at_Γ_as_a_median_of_three_cells": {"static": 7.48, "optical": 4.29}, "gap_at_Γ_eV": {"r²SCAN": 3.16, "r²SCAN+rVV10": 3.14, "PBEsol": 2.68, "HSE06": 3.91, "DD-PBE0": 4.5}, "flaws_summed_over_these_cells": {"N with 2 bonds": 1, "C with 5 bonds": 1, "Si with 5 bonds": 1, "N with 4 bonds": 1}}, "definitions": "An energy of solution is that of moving one atom from its own crystal (hcp Ru, relaxed in each semilocal method on a dense mesh), or from the vacuum, to the lowest site found in a cell. Any electrons go to or from the middle of that method's gap. A real contact sets another Fermi level, and each eV higher adds the charge × 1 eV, so a negative energy needn't mean that the metal dissolves. A charge is the whole cell's, and needn't be the guest's oxidation state. Its images are corrected by Kumagai and Oba's scheme. Charges from −1 to +4 were tried. A learned potential relaxed over 100 starts in a cell, in its voids and its bonds, and at each charge r²SCAN relaxed the lowest few and some others. The guest replaces no atom, so a slow reaction with the film could end lower. A charge has values only if r²SCAN leaves no loose electron, hole or spin in the film in at least half of the cells, though the film's own bonds may take up or give a pair of electrons. A level under 0 or over the gap lies in a band. Two of the film's atoms count as bonded up to 0.33 Å over their covalent radii's sum, unless both are Si, Ge, B or P and they share two or more N, O or C neighbours. A bond is listed as broken or made only if their distance also changes by over 0.5 Å, and a metal's contacts with metals, Si or Ge aren't listed.", "stablest_charge_at_mid-gap": {"r²SCAN": "0", "r²SCAN+rVV10": "0", "PBEsol": "0", "HSE06": "0", "DD-PBE0": "0"}, "its_mean_energy_of_solution_eV": {"from_its_crystal": {"r²SCAN": -0.1, "r²SCAN+rVV10": -0.11, "PBEsol": 0.39}, "from_the_free_atom": {"r²SCAN": -6.38, "r²SCAN+rVV10": -6.78, "PBEsol": -7.37, "HSE06": -5.59, "DD-PBE0": -5.64}}, "references'_moments_μB": {"the_free_atom": 4.0}, "mean_charge_levels_over_the_valence_edge_eV": {"r²SCAN": {"+4/+2": -0.65, "+2/0": 0.46, "0/−1": 1.86}, "r²SCAN+rVV10": {"+4/+2": -0.65, "+2/0": 0.48, "0/−1": 1.85}, "PBEsol": {"+4/+2": -0.72, "+2/0": 0.59, "0/−1": 2.02}, "HSE06": {"+4/+2": -0.18, "+2/0": 0.98, "0/−1": 2.47}, "DD-PBE0": {"+4/+2": 0.11, "+2/0": 1.28, "0/−1": 2.77}}, "methods_agree_on": {"the_stablest_charge": true, "the_sign_from_its_crystal": false, "the_sign_from_the_free_atom": true}, "by_charge": {"−1": {"mean_from_its_crystal_eV": {"r²SCAN": 0.18, "r²SCAN+rVV10": 0.17, "PBEsol": 1.07}, "mean_from_the_free_atom_eV": {"r²SCAN": -6.09, "r²SCAN+rVV10": -6.5, "PBEsol": -6.69, "HSE06": -5.07, "DD-PBE0": -5.12}, "r²SCAN_lowest_sites": {"cell 1": {"charge_correction_in_that_eV": 0.16, "film's_bonds_changed": {"broken": {"Si–N": 6, "Si–C": 7, "Si–H": 3, "C–H": 1}, "made": {"Si–N": 5, "Si–C": 2, "Si–Si": 1, "Si–H": 2, "C–C": 1, "C–H": 2}}, "neighbours_Å": "H 1.61, N 2.00, N 2.14, Si 2.54, Si 2.79, C 2.79", "guest's_Bader_charge_e": 0.15, "cell's_moment_μB": 1.0, "guest's_Hirshfeld_moment_μB": 0.68, "lowest_empty_level": {"over_the_film's_valence_edge_eV": 2.08, "share_on_the_guest": 0.54}}, "cell 2": {"from_its_crystal_eV": 0.61, "charge_correction_in_that_eV": 0.24, "film's_bonds_changed": {"broken": {"Si–N": 1, "Si–C": 1}}, "neighbours_Å": "H 1.75, Si 2.32, C 2.33, Si 2.33", "guest's_Bader_charge_e": -0.4, "cell's_moment_μB": 1.0, "guest's_Hirshfeld_moment_μB": 0.92, "highest_filled_level": {"over_the_film's_valence_edge_eV": 0.75, "share_on_the_guest": 0.64}, "lowest_empty_level": {"over_the_film's_valence_edge_eV": 2.49, "share_on_the_guest": 0.7}}}}, "0": {"mean_from_its_crystal_eV": {"r²SCAN": -0.1, "r²SCAN+rVV10": -0.11, "PBEsol": 0.39}, "mean_from_the_free_atom_eV": {"r²SCAN": -6.38, "r²SCAN+rVV10": -6.78, "PBEsol": -7.37, "HSE06": -5.59, "DD-PBE0": -5.64}, "r²SCAN_lowest_sites": {"cell 1": {"film's_bonds_changed": {"broken": {"Si–N": 6, "Si–C": 7, "Si–H": 3, "C–H": 1}, "made": {"Si–N": 5, "Si–C": 2, "Si–Si": 1, "Si–H": 2, "C–H": 2, "C–C": 1}}, "neighbours_Å": "H 1.72, N 2.05, N 2.14, C 2.45, Si 2.48, Si 2.83", "cell's_moment_μB": 0, "highest_filled_level": {"over_the_film's_valence_edge_eV": 0.18, "share_on_the_guest": 0.36}, "lowest_empty_level": {"over_the_film's_valence_edge_eV": 1.59, "share_on_the_guest": 0.4}, "atoms_within_3.6_Å_of_the_guest_xyz": "H -1.15 0.97 0.82; N 0.14 -0.93 1.83; N -1.29 0.38 -1.67; C 2.09 -1.27 -0.03; Si -1.46 -2.00 -0.04; Si -2.28 -0.28 1.09; H -1.31 -0.52 -2.17; Si 1.02 -2.20 1.04; Si -0.01 1.22 -2.50; Si 2.20 0.53 -1.70; N -0.23 -3.14 0.25; H 2.47 1.97 0.24; Si 3.27 -0.16 0.89; C 3.14 1.29 -0.28; Si -3.02 0.77 -1.64; N -3.51 0.26 -0.02"}, "cell 2": {"from_its_crystal_eV": -0.12, "film's_bonds_changed": {"broken": {"Si–N": 2, "Si–C": 1}}, "guest's_Bader_charge_e": -0.24, "cell's_moment_μB": 0, "highest_filled_level": {"over_the_film's_valence_edge_eV": 0.31, "share_on_the_guest": 0.52}, "lowest_empty_level": {"over_the_film's_valence_edge_eV": 2.89, "share_on_the_guest": 0.32}}}}, "+1": {"mean_from_its_crystal_eV": {"r²SCAN": 1.28, "r²SCAN+rVV10": 1.26, "PBEsol": 1.87}, "mean_from_the_free_atom_eV": {"r²SCAN": -4.99, "r²SCAN+rVV10": -5.41, "PBEsol": -5.9, "HSE06": -4.23, "DD-PBE0": -4.28}, "r²SCAN_lowest_sites": {"cell 1": {"charge_correction_in_that_eV": 0.19, "film's_bonds_changed": {"broken": {"Si–N": 6, "Si–C": 7, "Si–H": 3, "C–H": 1}, "made": {"Si–N": 5, "Si–C": 2, "Si–H": 2, "C–C": 1, "C–H": 2}}, "neighbours_Å": "H 1.68, N 2.00, N 2.14, Si 2.51, C 2.55, Si 2.55", "guest's_Bader_charge_e": 0.33, "cell's_moment_μB": 1.0, "highest_filled_level": {"over_the_film's_valence_edge_eV": -0.43, "share_on_the_guest": 0.28}, "lowest_empty_level": {"over_the_film's_valence_edge_eV": 0.69, "share_on_the_guest": 0.29}, "atoms_within_3.6_Å_of_the_guest_xyz": "H -1.10 1.01 0.77; N 0.21 -0.92 1.76; N -1.22 0.37 -1.71; Si -2.25 -0.28 1.04; Si -1.45 -2.05 -0.07; C 2.20 -1.27 -0.14; Si 2.10 0.15 -1.43; H -1.24 -0.52 -2.22; Si 1.09 -2.18 0.95; Si 0.05 1.22 -2.55; N -0.14 -3.11 0.15; H 2.51 1.98 0.13; C 3.17 1.28 -0.40; N -3.45 0.27 -0.09; Si 3.38 -0.14 0.84; Si -2.95 0.77 -1.71; N -2.27 -2.36 -1.48"}, "cell 2": {"from_its_crystal_eV": 1.2, "charge_correction_in_that_eV": 0.18, "film's_bonds_changed": {"broken": {"Si–N": 2, "Si–C": 1}}, "guest's_Bader_charge_e": 0.1, "cell's_moment_μB": 1.0, "guest's_Hirshfeld_moment_μB": 0.7, "lowest_empty_level": {"over_the_film's_valence_edge_eV": 0.16, "share_on_the_guest": 0.55}}}}, "+3": {"mean_from_its_crystal_eV": {"r²SCAN": 4.7, "r²SCAN+rVV10": 4.63, "PBEsol": 4.39}, "mean_from_the_free_atom_eV": {"r²SCAN": -1.58, "r²SCAN+rVV10": -2.04, "PBEsol": -3.38, "HSE06": -1.18, "DD-PBE0": -1.22}, "r²SCAN_lowest_sites": {"cell 1": {"charge_correction_in_that_eV": 1.49, "film's_bonds_changed": {"broken": {"Si–C": 2, "Si–H": 1, "Si–N": 1}, "made": {"Si–N": 2, "C–H": 1}}, "neighbours_Å": "N 1.91, C 2.10, Si 2.32, Si 2.39, N 2.57, N 2.69", "guest's_Bader_charge_e": 0.05, "cell's_moment_μB": 1.0, "guest's_Hirshfeld_moment_μB": 0.67, "highest_filled_level": {"over_the_film's_valence_edge_eV": -1.19, "share_on_the_guest": 0.33}, "lowest_empty_level": {"over_the_film's_valence_edge_eV": -0.02, "share_on_the_guest": 0.55}, "atoms_within_3.6_Å_of_the_guest_xyz": "N -1.72 0.57 0.59; C 1.11 -0.41 1.73; Si 2.03 1.10 -0.23; Si -0.01 2.02 -1.28; H 1.49 -0.24 -2.05; N -1.25 -1.90 1.20; H -2.14 1.49 0.51; N -1.18 1.02 -2.19; Si -0.24 -1.35 2.46; N 2.77 -0.54 -0.16; Si -2.61 -0.91 0.79; Si 2.11 -1.72 0.95; N 1.07 -2.79 -0.08; C 1.83 2.10 -1.83; Si -0.57 -3.28 0.43; Si -0.93 -0.49 -3.23; H -0.96 3.26 0.58; Si 2.60 0.65 2.33; N -1.27 -0.28 3.32; C 2.71 2.05 1.13"}, "cell 2": {"from_its_crystal_eV": 5.24, "charge_correction_in_that_eV": 1.62, "film's_bonds_changed": {"broken": {"Si–N": 2, "Si–C": 2}, "made": {"C–C": 1}}, "guest's_Bader_charge_e": -0.04, "cell's_moment_μB": 1.0, "guest's_Hirshfeld_moment_μB": 0.33, "lowest_empty_level": {"over_the_film's_valence_edge_eV": -1.23, "share_on_the_guest": 0.26}}}}, "+4": {"mean_from_its_crystal_eV": {"r²SCAN": 6.59, "r²SCAN+rVV10": 6.51, "PBEsol": 6.02}, "mean_from_the_free_atom_eV": {"r²SCAN": 0.32, "r²SCAN+rVV10": -0.16, "PBEsol": -1.75, "HSE06": 0.62, "DD-PBE0": 0.58}, "r²SCAN_lowest_sites": {"cell 1": {"charge_correction_in_that_eV": 2.79, "film's_bonds_changed": {"broken": {"Si–H": 2, "Si–C": 2, "Si–N": 1}, "made": {"Si–N": 2, "C–H": 1}}, "guest's_Bader_charge_e": 0.13, "cell's_moment_μB": 0, "lowest_empty_level": {"over_the_film's_valence_edge_eV": -0.07, "share_on_the_guest": 0.39}, "atoms_within_3.6_Å_of_the_guest_xyz": "H 0.38 -0.57 -1.40; N -1.76 0.56 0.37; C 1.20 -0.45 1.60; Si 2.05 1.02 -0.40; Si -0.01 1.96 -1.44; N -1.16 -1.88 1.02; H -2.19 1.48 0.27; Si -0.18 -1.39 2.34; Si -2.59 -0.95 0.63; N 2.75 -0.61 -0.45; Si 2.15 -1.77 0.75; N -1.17 1.09 -2.44; N 1.15 -2.87 -0.23; Si -0.52 -3.30 0.27; C 1.85 1.96 -2.01; N -1.21 -0.28 3.15; H -0.90 3.25 0.41; Si 2.66 0.63 2.18; C 2.76 2.00 0.93; Si -0.89 -0.48 -3.38"}, "cell 2": {"from_its_crystal_eV": 8.17, "charge_correction_in_that_eV": 3.13, "film's_bonds_changed": {"broken": {"Si–H": 1, "Si–N": 2, "Si–C": 1}, "made": {"N–H": 1}}, "neighbours_Å": "H 1.87, N 2.08, C 2.21, Si 2.31, Si 2.44, N 2.48", "guest's_Bader_charge_e": 0.09, "cell's_moment_μB": 2.0, "guest's_Hirshfeld_moment_μB": 0.79}}}}, "doubts": ["Some of these results are doubtful; see the notes after them."], "notes_on_the_results": {"doubts": ["At charge −1 in cell 1, the guest binds to or undoes a flaw of the cell's own (C with 5 bonds, N with 2 bonds), which may hold some of the charge, and may be rarer in a real film.", "At charge −1 in cell 1, the film ends 6.74 eV lower in r²SCAN once the guest is taken out again, and that gain isn't counted.", "At charge −1 in cell 2, the guest binds to or undoes a flaw of the cell's own (N with 4 bonds), which may hold some of the charge, and may be rarer in a real film.", "At charge −1, the cells' sites rank quite differently in PBEsol than in r²SCAN, so the mean there is probably too high, and its levels unsure.", "At charge 0 in cell 1, the guest binds to or undoes a flaw of the cell's own (C with 5 bonds, N with 2 bonds), which may hold some of the charge, and may be rarer in a real film.", "At charge 0 in cell 1, a site that was lower only by the film's own settling was passed over.", "At charge 0 in cell 1, the film ends 6.13 eV lower in r²SCAN once the guest is taken out again, and that gain isn't counted.", "At charge 0 in cell 2, the guest binds to or undoes a flaw of the cell's own (N with 4 bonds, Si with 5 bonds), which may hold some of the charge, and may be rarer in a real film.", "At charge 0, the cells' sites rank quite differently in PBEsol than in r²SCAN, so the mean there is probably too high, and its levels unsure.", "At charge +1 in cell 1, in r²SCAN, r²SCAN+rVV10 and PBEsol, a hole lies in the film, or in a new bond between its anions.", "At charge +1 in cell 1, in HSE06 and DD-PBE0, much of the spin lies in the film, away from the guest.", "At charge +1 in cell 1, the guest binds to or undoes a flaw of the cell's own (C with 5 bonds, N with 2 bonds), which may hold some of the charge, and may be rarer in a real film.", "At charge +1 in cell 1, the film ends 6.74 eV lower in r²SCAN once the guest is taken out again, and that gain isn't counted.", "At charge +1 in cell 2, the guest binds to or undoes a flaw of the cell's own (N with 4 bonds, Si with 5 bonds), which may hold some of the charge, and may be rarer in a real film.", "At charge +1, the cells' sites rank quite differently in PBEsol than in r²SCAN, so the mean there is probably too high, and its levels unsure.", "At charge +2 in cell 1, the guest binds to or undoes a flaw of the cell's own (C with 5 bonds, N with 2 bonds), which may hold some of the charge, and may be rarer in a real film.", "At charge +2 in cell 1, a site that was lower only by the film's own settling was passed over.", "At charge +2 in cell 2, the guest binds to or undoes a flaw of the cell's own (N with 4 bonds, Si with 5 bonds), which may hold some of the charge, and may be rarer in a real film.", "At charge +3 in cell 1, the guest binds to or undoes a flaw of the cell's own (C with 5 bonds, N with 2 bonds), which may hold some of the charge, and may be rarer in a real film.", "At charge +3 in cell 1, a site that was lower only by the film's own settling was passed over.", "At charge +3 in cell 1, the film ends 0.67 eV lower in r²SCAN once the guest is taken out again, and that gain isn't counted.", "At charge +3 in cell 2, the guest binds to or undoes a flaw of the cell's own (N with 4 bonds, Si with 5 bonds), which may hold some of the charge, and may be rarer in a real film.", "At charge +4 in cell 1, the guest binds to or undoes a flaw of the cell's own (C with 5 bonds, N with 2 bonds), which may hold some of the charge, and may be rarer in a real film.", "At charge +4 in cell 1, a site that was lower only by the film's own settling was passed over.", "At charge +4 in cell 2, in r²SCAN, r²SCAN+rVV10, PBEsol, HSE06 and DD-PBE0, a hole lies in the film, or in a new bond between its anions.", "At charge +4 in cell 2, the state in PBEsol has a moment of about 0 μB, but the structure was found with 2.", "At charge +4 in cell 2, the program questions the state or energy in HSE06 and DD-PBE0 (gap_may_close).", "At charge +4 in cell 2, the guest binds to or undoes a flaw of the cell's own (N with 4 bonds, Si with 5 bonds), which may hold some of the charge, and may be rarer in a real film."]}, "run_times": ["the guest's starting places, by geometry alone, 2 runs: 17 to 18 s each on 4 vCPUs (AMD EPYC).", "relaxations with a learned potential, and not DFT, 24 runs (133 atoms): 7 to 27 s each on one shared H100.", "relaxations at each charge, in r²SCAN at the searches' cutoff, in our DFT code, 2 runs (133 atoms): 2,845 to 8,510 s each on 16 vCPUs (Intel Xeon, Intel Xeon 6975P-C).", "single points in r²SCAN, then r²SCAN+rVV10, then PBEsol, with the search for lower states, in our DFT code, 14 runs (132 to 133 atoms): 62 to 586 s each on 8 vCPUs (AMD EPYC, AMD EPYC 9755, Intel Xeon).", "single points in HSE06, then DD-PBE0, with the search for lower states, in our DFT code, 2 runs (132 atoms): 12 s each on one H200.", "relaxations at each charge, in r²SCAN at the searches' cutoff, in our DFT code, 2 runs (133 atoms): 2,856 to 4,671 s each on 4 vCPUs (AMD EPYC, Intel Xeon).", "relaxations of the film with the guest taken out, in r²SCAN at the searches' cutoff, in our DFT code, 9 runs (132 atoms): 62 to 1,135 s each on 4 vCPUs (AMD EPYC, Intel Xeon).", "single points in r²SCAN, with the search for lower states, in our DFT code, 9 runs (132 atoms): 44 to 607 s each on 8 vCPUs (AMD EPYC 9755, Intel Xeon).", "single points in HSE06, then DD-PBE0, with the search for lower states, in our DFT code, 12 runs (133 atoms): 26 to 37 s each on one H100.", "the free atom in r²SCAN, in our DFT code (1 atoms): 29 s on 8 vCPUs (AMD EPYC).", "the free atom in r²SCAN+rVV10, in our DFT code (1 atoms): 34 s on 8 vCPUs (AMD EPYC).", "the free atom in PBEsol, in our DFT code (1 atoms): 9 s on 8 vCPUs (AMD EPYC).", "the free atom in HSE06, in our DFT code (1 atoms): 70 s on 8 vCPUs (AMD EPYC).", "the free atom in DD-PBE0, in our DFT code (1 atoms): 77 s on 8 vCPUs (AMD EPYC).", "the guest's own crystal, relaxed in r²SCAN, in our DFT code (2 atoms): 16 s on 8 vCPUs (AMD EPYC).", "the guest's own crystal, relaxed in r²SCAN+rVV10, in our DFT code (2 atoms): 17 s on 8 vCPUs (AMD EPYC).", "the guest's own crystal, relaxed in PBEsol, in our DFT code (2 atoms): 9 s on 8 vCPUs (AMD EPYC)."]}